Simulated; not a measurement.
{"formula": "BaAg2Au2", "space_group": "I4/mmm", "property": "Bader charges", "method": {"name": "r²SCAN, with Bader's analysis of the density", "program": "our DFT code", "known_error": "In our tests on over 100 crystals, our DFT code's and VASP's mean charges of an element differed by 0.01 e in the median, and by about 0.3 e at most, in perchlorates, where our DFT code's match a calculation with all the electrons."}, "notes": ["A Bader charge is not an oxidation state: in a salt it's usually smaller, and in an alloy it also counts how the atoms share the space.", "Our own script averages the atoms' charges, and gives any maximum of the density on a bond between two like atoms of a non-metal or metalloid to those atoms.", "Electrons between the atoms, as in an electride, count as an atom's unless the density has a maximum there.", "The values leave out spin–orbit coupling."], "values": {"mean_charges_e": {"Ba": 1.37, "Ag": -0.02, "Au": -0.67}, "mean_basin_volumes_Å3": {"Ba": 26.1, "Ag": 21.4, "Au": 26.1}}, "structure": {"cell": {"a": 4.421, "c": 12.396}, "sites": [["Ba", "2a", 0, 0, 0], ["Ag", "4d", 0, 0.5, 0.25], ["Au", "4e", 0, 0, 0.39]], "relaxed_in": "r²SCAN", "starting_structure": "a calculated one from the Open Quantum Materials Database"}, "ground_state": {"method": "r²SCAN", "program": "our DFT code", "energy_above_hull_meV_per_atom": 70, "magnetic_order": "none"}, "run_times": {"this_property": ["Our DFT code, r²SCAN single point with Bader charges (5 atoms, 800 k-points): 13 s on 4 vCPUs (AMD EPYC)."]}}